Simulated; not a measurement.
{"formula": "Ba2AuS", "space_group": "Pmmn", "property": "optical response and colour of a metal", "method": {"name": "r²SCAN+rVV10", "program": "dft", "known_error": "In our tests on 21 metals, its reflectance near 633 nm missed the measured one by 4 percentage points in the median, but by 19 to 28 in copper, TiN and AuAl₂, and in an earlier test by 38 in VN."}, "notes": ["The spectrum is that of independent particles, without local fields or spin–orbit coupling. The free electrons' damping isn't calculated, but taken as 0.1 eV. The transitions between bands are smeared by 0.1 eV, and their lifetimes, which would smooth peaks and dips, are left out.", "A reflectance is a flat surface's at normal incidence, and the colour is that of its mirror reflection in daylight. They and ε are means over polarisations. The film is free-standing and has that mean ε, and the sunlight is AM1.5G. The sphere is far smaller than the wavelength, and a value for a range is a mean over photon energy. The dip is the lowest clear local minimum from 390 to 750 nm, and its place is only rough.", "r²SCAN+rVV10 puts the filled d bands of Au too high, so any transitions from them begin too low, in a true metal by some tenths of an eV.", "The lowest plasmon is taken as the first energy at which ε₁ rises through zero with an ε₂ under 2, or under 5 if that zero is sharp. The strongest peak of energy loss can lie far higher."], "values": {"unscreened_plasma_energy_of_free_electrons_eV": 2.51, "least_unscreened_plasma_energy_over_polarisations_eV": 1.52, "polarisation_of_plasmon_and_onset": "along b", "lowest_plasmon_eV": 1.96, "interband_onset_eV": null, "width_of_clear_window_above_plasmon_eV": 0.43, "reflectance_percent": {"450 nm": 14, "550 nm": 9, "633 nm": 11, "650 nm": 18}, "permittivity_at_633_nm": {"ε1": 2.0, "ε2": 0.67}, "dip_in_reflectance": {"wavelength_nm": 600, "reflectance_percent": 8}, "interband_ε2": {"0.5 eV": 11, "0.75 eV": 15, "1 eV": 9.9, "1.25 eV": 9.2, "1.5 eV": 2.6, "2 eV": 0.64, "3 eV": 0.7, "5 eV": 4.7}, "colour_CIELAB": {"L*": 37, "a*": 8, "b*": -13, "C*": 15}, "sunlight_absorbed_by_an_opaque_piece_percent": 65, "daylight_through_a_10_nm_film_percent": 90, "width_of_hyperbolic_range_eV": 0.22, "absorption_of_a_small_sphere_in_water_um2_per_um3": {"400 to 700 nm": 4.7, "700 to 1350 nm": 25}, "mean_interband_ε2_from_800_to_2500_nm": 10}, "structure": {"origin_choice": 2, "cell": {"a": 4.505, "b": 6.496, "c": 9.368}, "sites": [["Ba", "2a", 0.25, 0.25, 0.1217], ["Ba", "2a", 0.25, 0.25, 0.6448], ["Au", "2b", 0.25, 0.75, 0.6168], ["S", "2b", 0.25, 0.75, 0.1126]], "relaxed_in": "r²SCAN+rVV10", "starting_structure": "a calculated one from the Open Quantum Materials Database"}, "ground_state": {"method": "r²SCAN+rVV10", "program": "dft", "energy_above_hull_meV_per_atom": 101, "magnetic_order": "none"}, "notes_on_the_results": {"notes": ["The free electrons' plasma energy is 2.51 eV (2.0 along a, 3.5 along b and 1.5 along c). The plasmon is given for light polarised along b, where the crystal conducts best. With the transitions between bands, the lowest plasmon lies at 1.96 eV, where that polarisation's ε₁ rises through zero and ε₂, with the free electrons' part, is 0.62. By axis, the lowest plasmons are: 1.60 eV (a zero at 0.35 eV is too damped) along a, 1.96 eV along b and 1.67 eV (a zero at 0.46 eV is too damped) along c.", "Up to 8 eV, the mean ε₂ of the transitions between bands has local peaks of 18 at 0.7 eV, 0.83 at 2.2 eV and 6.9 at 4.1 eV. For light polarised along b, the ε₂ of the transitions between bands is already over 1 at 0.3 eV, the lowest energy that is looked at, so no onset is given. But it falls under 1 higher up. Counting only energies below 5 eV, it stays there longest from 1.54 eV, and that stretch ends at 2.39 eV. It stays under 1 from the plasmon up to 2.39 eV, which is a clear window of 0.43 eV.", "At 633 nm, by axis, ε is 2.8 + 0.82i along a, 0.01 + 0.62i along b and 3.1 + 0.57i along c. Depending on the polarisation, it reflects 7% along a, 18% along b and 8% along c, a contrast of 11 points.", "Between 0.5 and 5 eV, a small sphere of it in water absorbs with its most prominent peak at 1.67 eV, where its cross-section for each volume is 137 μm² per μm³ and ε is −3.6 + 0.46i for the polarisation that absorbs most. The sphere's plasmon needs ε₁ near −3.5 and a small ε₂.", "From 1.67 eV to 1.89 eV the crystal is hyperbolic: ε₁ is negative for one polarisation and positive for another, and in both larger in size than ε₂. The loss matters least at 1.82 eV, where ε is 2.0 + 0.63i along a, −1.4 + 0.43i along b and 1.8 + 0.80i along c. Its lower end is set by the positive ε₁, and just beyond it ε is 0.62 + 0.67i along a. Its upper end is set by the negative ε₁, and just beyond it ε is −0.51 + 0.52i along b."]}, "run_times": {"this_property": ["r²SCAN+rVV10 single point with independent-particle optics (8 atoms, 210 k-points, 105-point k-mesh for the optics, 139 bands, k·p interpolation between the k-points): 75 s on 4 vCPUs (AMD EPYC)."]}}